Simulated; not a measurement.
{"material": "amorphous SiO₂/largely crystalline HfO₂ with an oxide layer of 50% Ce and 50% Gd, at 10.9×10¹⁴ cations/cm²", "family": "thinner and thicker dipole layers between amorphous silica and largely crystalline hafnia", "design": {"dopant": "Ce", "codopant": "Gd", "share": 50, "cations": 12}, "added_cations_1e14_per_cm2": {"Ce": 5.44, "Gd": 5.44}, "method": "Learned potentials made this structure. NEP89 quenched the two films, and PET-MAD relaxed them, and then, with every mass set to 25 u, melted the middle of the stack at 5000 K, held it at 3200 K for 4.5 ps, cooled it to 1400 K in 9 ps and then to 100 K, and relaxed it. r²SCAN in VASP at 420 eV (PAW, Γ point, dipole correction) then relaxed it for up to 12 steps, towards 0.12 eV/Å. Atoms tagged 0 stayed where the potentials put them, and those tagged 2 moved as one body. A threshold shift is the vacuum step of a blank, which is the same stack with a layer of HfO₂, less this stack's. The learned potential is poor for open 4f shells, so it melted Y in place of Gd, and only the DFT relaxation tells the two apart. There Gd is trivalent, with its 4f electrons held in the core, so their levels are left out of the gap. Our DFT code has no PAW file of Eu, Gd or Yb with 4f in the core, so VASP calculated these cells. The undoped ones are our DFT code's. The blank's layer has as many cations as this one. What HSE06 adds to the blank is taken from a blank with eight. No cell was tested for whether bonds still join the silica to the hafnia.", "check_against_measurements": "At this dose the method failed its check. With La, Al and Y, mean shifts from the blank were 0.37 V off, where predicting no shift gives 0.29, though the three came out in the measured order. From the stack with no layer, which wasn't the check's zero, they were 0.20 V off. The measured values were interpolated or scaled from other doses, and the other elements and quantities are unchecked at this one. No measured shift was compared for Ce. Measured with Gd alone, in other stacks: about −0.35 V from a cap of unknown dose, though +0.11 V without the gate's silicon overlayer (Caraveo-Frescas et al., Applied Physics Letters, 2012).", "limits": "There is no silicon channel, gate metal or fixed charge, and the layer was put at the interface by hand. The potentials have no explicit long-range electrostatics. PET-MAD's energies favour large dipoles more than r²SCAN's do, so it probably exaggerates differences between layers. The slab's free faces can set its gap. The melt's height is fixed by an assumed volume for each oxide, which the added thickness mostly repeats.", "note": "This is one small glass. Its step scatters from glass to glass by 0.6 to 1.2 V, depending on the layer, so only the mean of many is a prediction. A state's shares are of its weight inside VASP's PAW spheres, and another division would give other shares.", "zero_of_the_shifts": "The blank only adds HfO₂ to HfO₂, which should shift nothing, yet its vacuum step lies 0.41 ± 0.05 V from that of the stack with no layer, for an unknown cause. So the zero of these shifts is unsure by about that much, and those from the blank were mostly more negative than the measured ones.", "threshold_shift_of_all_cells_V": {"mean": -0.702, "standard_error": 0.07, "cells": 125, "mean_from_the_stack_with_no_layer": -0.285}, "r2SCAN": {"vacuum_step_hafnia_less_silica_eV": -1.47, "slab_gap_eV": 1.121, "highest_filled_state_shares": {"O": 0.95, "Si": 0.01, "Hf": 0.0, "Ce": 0.0, "Gd": 0.04}, "lowest_empty_state_shares": {"O": 0.01, "Si": 0.0, "Hf": 0.0, "Ce": 0.99, "Gd": 0.0}, "threshold_shift_V": 0.131, "largest_force_left_eV_per_angstrom": 0.35, "dopants": {"Ce": {"effective_coordination_number": 4.72, "oxygen_bond_angstrom": 2.216, "share_of_its_oxygens_on_Si": 0.71, "share_of_its_oxygens_on_Hf": 0.18}, "Gd": {"effective_coordination_number": 5.69, "oxygen_bond_angstrom": 2.306, "share_of_its_oxygens_on_Si": 0.55, "share_of_its_oxygens_on_Hf": 0.45}}, "Si_O_Si_bridges": 35, "oxygens_on_one_Si": 26, "O_O_bonds": 0}, "structure_from_the_learned_potentials": {"cell_angstrom": [10.5, 10.5, 31.0], "elements": "O O O O O O O O O O Si O O Si O Si O Si Si Si O O Si O Si Si O O O O O O O O O Si Si Si Si O O O O Si Si Si Si O O O O O O Si O Si Si Si O Si Si O O O Si O O O O O O O Hf O O Hf O O O Hf Hf O Hf O Hf Hf Hf Hf O Hf O O Hf O O O Hf Hf Hf O O O O O O O O O O O O Hf Hf O Hf Hf O O O Hf O O Hf O O O O O Hf O O O O O O Hf O O Hf O O O O Hf O O O O O O Ce O Gd O O Ce O O Ce O O Gd Gd O O O Gd O O Ce Gd O O Gd Ce Ce O", "tags": "000000101001100110010111001110000001011111110011010100101011101010111111111211222211112211212122112222211112221211221211111121212122122122112222111111111111111111111111111111111", "positions_angstrom": [[5.554, 1.892, 6.368], [6.562, 4.452, 5.86], [10.26, 9.547, 7.805], [0.335, 1.472, 8.924], [4.855, 10.169, 7.732], [3.696, 0.195, 5.392], [8.012, 3.75, 9.686], [0.95, 10.071, 5.478], [3.055, 10.44, 11.825], [6.982, 8.707, 7.833], [5.445, 3.518, 6.662], [4.512, 3.376, 14.889], [4.519, 2.113, 11.914], [2.313, 3.588, 6.296], [0.058, 5.784, 8.071], [3.474, 7.342, 9.712], [6.798, 8.19, 15.781], [0.138, 5.9, 6.456], [1.889, 1.726, 8.528], [2.959, 4.761, 17.866], [4.656, 7.613, 8.637], [2.789, 8.797, 9.809], [9.084, 3.644, 15.161], [7.255, 0.136, 12.12], [2.177, 0.62, 5.852], [10.296, 10.442, 9.134], [2.325, 6.266, 9.371], [2.996, 3.345, 17.032], [9.526, 1.397, 12.005], [8.821, 9.131, 5.775], [3.919, 3.954, 6.204], [5.776, 3.847, 8.252], [0.394, 7.495, 6.106], [2.238, 0.575, 7.46], [6.264, 9.827, 5.592], [1.162, 8.49, 16.78], [7.304, 8.705, 6.22], [3.089, 1.583, 11.432], [0.698, 5.936, 9.568], [1.376, 4.88, 18.224], [8.829, 0.025, 9.839], [6.23, 5.609, 10.231], [4.053, 7.147, 11.245], [3.047, 3.005, 15.436], [7.601, 5.665, 6.302], [6.919, 4.729, 9.056], [6.526, 5.684, 11.829], [1.104, 7.742, 18.222], [7.612, 5.646, 7.924], [6.874, 7.234, 12.186], [9.173, 5.46, 5.855], [5.125, 7.953, 18.104], [2.057, 3.175, 7.843], [10.387, 9.056, 6.262], [0.748, 10.05, 10.369], [5.102, 0.3, 6.248], [3.978, 6.498, 12.763], [5.566, 8.991, 8.598], [0.464, 4.679, 10.51], [2.033, 9.422, 11.07], [8.755, 0.06, 11.487], [7.103, 7.134, 5.765], [6.198, 1.212, 14.556], [1.957, 2.213, 5.429], [10.352, 7.862, 11.817], [1.336, 4.87, 5.946], [5.748, 9.38, 10.152], [10.45, 7.218, 10.323], [1.787, 3.728, 14.723], [1.382, 8.411, 12.152], [2.853, 1.649, 9.822], [7.473, 4.467, 12.313], [4.98, 2.826, 20.094], [9.768, 4.369, 19.638], [6.664, 9.344, 19.758], [1.373, 7.14, 24.076], [6.646, 1.55, 20.036], [2.662, 8.962, 16.44], [8.373, 5.775, 25.552], [10.124, 4.475, 25.181], [4.876, 1.891, 24.079], [4.876, 5.772, 25.548], [10.084, 5.454, 21.476], [8.364, 1.645, 21.942], [6.776, 9.013, 17.572], [8.241, 7.97, 20.231], [6.622, 9.724, 25.178], [6.626, 4.479, 25.179], [9.623, 4.957, 15.971], [6.647, 0.207, 21.456], [6.622, 8.251, 23.786], [6.6, 4.111, 19.884], [1.372, 1.889, 24.08], [8.032, 10.478, 16.791], [1.372, 8.58, 25.601], [8.371, 0.522, 25.555], [4.875, 8.093, 20.142], [10.141, 0.503, 21.537], [10.121, 9.726, 25.179], [3.124, 3.001, 23.794], [10.124, 3.001, 23.793], [8.37, 8.581, 25.598], [4.877, 3.332, 25.605], [10.125, 7.01, 20.103], [4.888, 9.591, 21.59], [4.474, 7.717, 13.728], [1.441, 6.907, 21.94], [4.87, 0.522, 25.551], [10.124, 8.251, 23.789], [3.123, 8.252, 23.789], [0.07, 9.675, 16.825], [8.373, 7.139, 24.074], [3.157, 5.464, 21.483], [8.593, 9.635, 21.342], [4.872, 7.14, 24.074], [3.124, 4.475, 25.181], [1.391, 4.419, 21.401], [1.374, 5.771, 25.549], [8.367, 6.837, 21.963], [6.572, 5.389, 21.519], [9.811, 3.778, 13.662], [8.16, 2.557, 18.03], [1.566, 8.014, 20.178], [3.55, 5.894, 16.917], [8.374, 3.332, 25.605], [1.389, 1.615, 21.916], [10.121, 5.723, 23.593], [9.988, 6.814, 12.995], [8.374, 1.889, 24.081], [4.789, 4.268, 21.654], [1.373, 3.329, 25.608], [3.116, 0.474, 23.594], [9.951, 1.59, 19.839], [3.123, 5.724, 23.594], [10.119, 0.473, 23.596], [3.131, 0.291, 21.408], [4.873, 8.58, 25.602], [6.62, 0.474, 23.594], [8.267, 2.946, 20.1], [3.511, 4.303, 19.389], [1.37, 0.521, 25.553], [6.625, 5.724, 23.591], [6.626, 3.002, 23.792], [3.122, 9.727, 25.179], [10.239, 10.318, 14.221], [3.159, 9.416, 19.746], [1.833, 2.21, 12.221], [3.237, 1.643, 19.933], [4.878, 1.587, 21.902], [1.43, 1.377, 18.073], [5.807, 9.081, 12.207], [4.848, 6.843, 21.943], [1.33, 3.0, 19.71], [8.37, 4.32, 21.729], [1.143, 9.66, 21.247], [3.303, 0.67, 17.609], [6.589, 6.815, 20.112], [5.043, 2.299, 18.064], [0.741, 5.596, 14.246], [2.556, 5.965, 13.23], [5.263, 10.405, 17.036], [9.041, 8.944, 15.329], [9.818, 1.115, 17.558], [8.449, 7.855, 18.187], [9.266, 9.063, 11.96], [9.798, 2.271, 15.7], [10.052, 6.006, 17.938], [2.68, 1.412, 15.391], [3.194, 6.845, 20.003], [5.957, 2.835, 13.37], [9.339, 3.54, 11.284], [5.122, 5.313, 12.672], [7.483, 3.485, 15.158], [4.427, 7.636, 16.046], [0.649, 1.561, 13.895], [6.567, 1.862, 16.656], [0.373, 7.394, 15.814]]}, "structure_after_r2SCAN": {"cell_angstrom": [10.5, 10.5, 31.0], "elements": "O O O O O O O O O O Si O O Si O Si O Si Si Si O O Si O Si Si O O O O O O O O O Si Si Si Si O O O O Si Si Si Si O O O O O O Si O Si Si Si O Si Si O O O Si O O O O O O O Hf O O Hf O O O Hf Hf O Hf O Hf Hf Hf Hf O Hf O O Hf O O O Hf Hf Hf O O O O O O O O O O O O Hf Hf O Hf Hf O O O Hf O O Hf O O O O O Hf O O O O O O Hf O O Hf O O O O Hf O O O O O O Ce O Gd O O Ce O O Ce O O Gd Gd O O O Gd O O Ce Gd O O Gd Ce Ce O", "tags": "000000101001100110010111001110000001011111110011010100101011101010111111111211222211112211212122112222211112221211221211111121212122122122112222111111111111111111111111111111111", "positions_angstrom": [[5.554, 1.892, 6.368], [6.562, 4.452, 5.86], [10.26, 9.547, 7.805], [0.335, 1.472, 8.924], [4.855, 10.169, 7.732], [3.696, 0.195, 5.392], [7.975, 3.686, 9.656], [0.95, 10.071, 5.478], [3.156, 10.259, 11.665], [6.982, 8.707, 7.833], [5.445, 3.518, 6.662], [4.451, 3.166, 14.457], [4.658, 1.868, 11.784], [2.313, 3.588, 6.296], [0.058, 5.784, 8.071], [3.452, 7.239, 9.638], [7.09, 7.545, 15.725], [0.138, 5.9, 6.456], [1.889, 1.726, 8.528], [3.311, 4.102, 17.744], [4.656, 7.613, 8.637], [2.621, 8.62, 9.661], [9.193, 3.277, 15.048], [7.254, -0.005, 12.096], [2.177, 0.62, 5.852], [10.296, 10.442, 9.134], [2.373, 6.083, 9.333], [3.416, 2.724, 16.832], [9.55, 1.183, 12.041], [8.821, 9.131, 5.775], [3.919, 3.954, 6.204], [5.776, 3.847, 8.252], [0.394, 7.495, 6.106], [2.238, 0.575, 7.46], [6.264, 9.827, 5.592], [1.49, 7.916, 16.698], [7.304, 8.705, 6.22], [3.19, 1.426, 11.352], [0.747, 5.793, 9.549], [1.716, 4.194, 18.047], [8.822, -0.008, 9.829], [6.328, 5.66, 10.241], [4.036, 7.118, 11.18], [3.163, 2.568, 15.216], [7.601, 5.665, 6.302], [6.919, 4.729, 9.056], [6.616, 5.659, 11.845], [1.444, 7.163, 18.133], [7.612, 5.646, 7.924], [6.857, 7.226, 12.258], [9.173, 5.46, 5.855], [5.453, 7.396, 18.022], [2.057, 3.175, 7.843], [10.387, 9.056, 6.262], [0.754, 10.048, 10.371], [5.102, 0.3, 6.248], [4.01, 6.368, 12.648], [5.566, 8.991, 8.598], [0.53, 4.484, 10.437], [2.029, 9.303, 10.972], [8.747, -0.11, 11.471], [7.103, 7.134, 5.765], [6.128, 0.904, 14.455], [1.957, 2.213, 5.429], [10.405, 7.738, 11.881], [1.336, 4.87, 5.946], [5.71, 9.377, 10.159], [10.518, 7.0, 10.438], [1.809, 3.383, 14.792], [1.42, 8.354, 12.134], [2.899, 1.597, 9.773], [7.591, 4.442, 12.276], [5.318, 2.169, 19.966], [10.115, 3.707, 19.54], [7.001, 8.701, 19.655], [1.718, 6.475, 23.925], [6.981, 0.903, 19.913], [2.978, 8.448, 16.389], [8.718, 5.109, 25.4], [10.468, 3.81, 25.029], [5.221, 1.226, 23.928], [5.221, 5.106, 25.397], [10.41, 4.808, 21.354], [8.714, 1.0, 21.804], [7.114, 8.432, 17.487], [8.572, 7.331, 20.118], [6.966, 9.058, 25.027], [6.971, 3.813, 25.028], [9.716, 4.594, 15.836], [6.994, -0.441, 21.323], [6.967, 7.586, 23.635], [6.936, 3.449, 19.777], [1.717, 1.224, 23.929], [8.29, 9.889, 16.646], [1.717, 7.915, 25.45], [8.716, -0.143, 25.404], [5.208, 7.447, 20.038], [10.476, -0.154, 21.395], [10.466, 9.06, 25.028], [3.469, 2.335, 23.643], [10.468, 2.336, 23.641], [8.715, 7.915, 25.447], [5.222, 2.666, 25.454], [10.458, 6.372, 20.008], [5.248, 8.951, 21.471], [4.477, 7.564, 13.652], [1.791, 6.275, 21.82], [5.215, -0.144, 25.399], [10.468, 7.586, 23.638], [3.468, 7.587, 23.637], [0.333, 9.027, 16.646], [8.718, 6.474, 23.922], [3.502, 4.819, 21.365], [8.94, 9.002, 21.192], [5.217, 6.474, 23.923], [3.469, 3.81, 25.03], [1.733, 3.821, 21.275], [1.719, 5.105, 25.398], [8.697, 6.186, 21.829], [6.908, 4.742, 21.378], [9.883, 3.47, 13.543], [8.457, 1.957, 17.923], [1.922, 7.366, 20.084], [3.918, 5.284, 16.871], [8.719, 2.667, 25.454], [1.725, 0.968, 21.761], [10.466, 5.057, 23.442], [10.051, 6.854, 13.208], [8.718, 1.223, 23.929], [5.125, 3.621, 21.507], [1.718, 2.664, 25.457], [3.461, -0.192, 23.443], [10.267, 0.917, 19.68], [3.468, 5.059, 23.443], [10.464, -0.192, 23.444], [3.484, -0.367, 21.27], [5.218, 7.914, 25.451], [6.965, -0.192, 23.443], [8.595, 2.294, 19.99], [3.845, 3.614, 19.251], [1.715, -0.145, 25.402], [6.97, 5.058, 23.44], [6.971, 2.337, 23.64], [3.467, 9.061, 25.028], [10.268, 9.938, 14.179], [3.498, 8.726, 19.707], [1.955, 2.017, 12.2], [3.6, 0.94, 19.77], [5.21, 0.938, 21.763], [1.778, 0.833, 17.824], [5.688, 9.055, 12.202], [5.197, 6.188, 21.81], [1.664, 2.33, 19.623], [8.704, 3.677, 21.596], [1.45, 9.025, 21.092], [3.651, 0.146, 17.389], [6.936, 6.171, 19.977], [5.39, 1.658, 17.939], [0.86, 5.18, 14.092], [2.615, 5.718, 13.057], [5.578, 9.798, 16.872], [9.325, 8.2, 15.115], [10.15, 0.526, 17.345], [8.78, 7.297, 18.084], [9.283, 8.901, 11.863], [9.891, 1.892, 15.571], [10.402, 5.391, 17.871], [2.818, 0.985, 15.06], [3.536, 6.179, 19.882], [6.082, 2.593, 13.248], [9.398, 3.329, 11.161], [5.18, 5.217, 12.577], [7.596, 3.052, 15.02], [4.751, 7.057, 15.97], [0.722, 1.154, 13.771], [6.919, 1.264, 16.508], [0.795, 6.759, 15.731]]}, "run_times": ["melt and quench of 2 cells with the learned potential PET-MAD, 64 runs (177 atoms): 2,506 to 5,642 s each on 4 vCPUs (AMD EPYC, Intel Xeon).", "r²SCAN relaxation in VASP, 128 runs (177 atoms): 2,319 to 20,330 s each on 16 vCPUs (AMD EPYC, Intel Xeon).", "HSE06 single point in VASP, 4 runs (177 atoms): 1,984 to 5,320 s each on 16 vCPUs (AMD EPYC)."]}